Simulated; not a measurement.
{"step": "N2H4* → 2 NH2*", "face": "Rh(111)", "about": "Part of a network of reactions for the thermal atomic layer deposition of Rh on itself. The slab was cut from the crystal at rev-vdW-DF2's lattice (a = 3.811 Å), and is 6.6 Å thick, with its lowest 50% of atoms held. In rev-vdW-DF2's tests of this slab with Cl, CO and an adatom, a finer k-mesh than the energies' moved an energy of adsorption by up to 0.01 eV (0.6%), a wider cell (where the site was the same) by 0.04 eV (2.1%), and more held layers by 0.06 eV (3.0%), where the percentages are of those energies' mean size. The clean slab has no moment in rev-vdW-DF2, but r²SCAN+rVV10 has a magnetic state that is 3 meV an atom lower, which isn't used.", "method": "Plane-wave PAW DFT in our DFT code. rev-vdW-DF2 made the structures and vibrations, from starts that learned potentials proposed, and r²SCAN+rVV10, optB88-vdW and RPBE are single points on those structures. optB88-vdW is close kin to rev-vdW-DF2, so their agreement shows little, and RPBE has no dispersion, so it binds large fragments too weakly. A star marks what is adsorbed. Each fragment is alone in its cell on a clean face, where a film that grows is crowded and rough. Energies are electronic, with no zero-point energy unless they say so. The slab is Rh64, with its lowest 32 atoms held, in a cell of 1.01 nm² by 22.5 Å, with a dipole correction. Its k-mesh is 2×2 shifted for structures and 3×3 shifted for energies, which are extrapolated from a Gaussian smearing of 0.2 eV. Each energy had a search for lower electronic states. rev-vdW-DF2's also tested for a magnet, and the other methods have spin only where it found one. Wavenumbers are with the slab held still, so by the reduced mass the stretch of a bond to one of its atoms is too low, by up to about half where that atom is much the lighter. Reactants and products are each at their lowest found, and apart, from runs that aren't among those timed here. Free molecules and solids were relaxed in rev-vdW-DF2 too, in cells and meshes of their own, and each method has one cutoff for them and the slab. Atoms count as bonded within 1.22 times the sum of their covalent radii plus 0.1 Å, and hollows of different stacking aren't told apart.", "search": "The learned potential PET-MAD began 18 scans and 40 guesses with the bonds half made, and refined the lowest, which it also tried at 24 other places. Another learned potential climbed from 32 copies of the lowest tops. DFT tried 1 of the lowest paths, and a lower one may exist. Moves between sites and conformers are taken to be faster than the step. One calculator jumped between all these structures, which is the likely cause of any warning on its trajectory's energy.", "known_errors": ["Against 15 barriers of small molecules on Ru, Rh, Ir and NiAl, derived from measurements (three are those of functionals that match molecular beams, one of them RPBE), the mean absolute error was 0.41 eV (46% of the mean size) in rev-vdW-DF2, 0.50 (55%) in r²SCAN+rVV10, 0.35 (39%) in optB88-vdW and 0.16 (18%) in RPBE. On average rev-vdW-DF2 put the 7 from the gas 0.56 eV (77%) too low, the 5 splittings on the surface 0.29 eV (31%) too low and the 3 recombinations 0.28 eV (22%) too high. In rev-vdW-DF2, 29 differences between them of over 0.2 eV (0.87 on average) were 58% off, and 86% had the right sign. So rev-vdW-DF2 missed our pass mark (0.2 eV and 25%, with differences under 50% off and 85% right in sign). RPBE met it. Trends between faces are barely tested. No measured case had a halogen, a precursor or a large ligand, or was on Mo or a silicide.", "A random 162 steps were searched again on PET-MAD alone, about three times as hard and from another seed. In rev-vdW-DF2 its top was over 0.1 eV lower (about 14% of a typical barrier) in 24, and that much higher in 11. Only 10 of the lower ones were converged saddles that lead to the products, and those were at most 0.5 eV lower.", "As a test of the program alone, VASP made r²SCAN+rVV10 single points on the same structures for 1099 steps of smaller fragments without spin. Its barriers differed from our DFT code's by a mean 0.004 eV (0.6% of their mean size), and by at most 0.03."], "outcome": "The top is a saddle that was converged on DFT's forces, with a negative curvature along its mode. DFT relaxations from its two sides gave the structures before and after it. Those could stop at 0.05 eV/Å, so either may be a shelf and no true minimum.", "top_above_the_reactants_eV": {"rev-vdW-DF2": 0.39, "r²SCAN+rVV10": 0.49, "optB88-vdW": 0.33, "RPBE": 0.33, "range": "0.16 eV, 42% of their mean size (0.16 eV without RPBE)"}, "top_above_the_free_molecule_eV": {"rev-vdW-DF2": -1.17, "r²SCAN+rVV10": -1.28, "optB88-vdW": -1.19, "RPBE": -0.27, "range": "1.01 eV, 103% of their mean size (0.11 eV without RPBE)", "signs": "agree"}, "reaction_energy_eV": {"rev-vdW-DF2": -1.3, "r²SCAN+rVV10": -1.44, "optB88-vdW": -1.33, "RPBE": -1.26, "range": "0.18 eV, 14% of their mean size (0.14 eV without RPBE)", "signs": "agree"}, "rates": {"about": "By transition-state theory, at kT/h over the highest in free energy of the top and the two sides, with no tunnelling, diffusion or count of equivalent paths. Where two fragments meet, a constant is per site, and is to be multiplied by both coverages. The adsorbate's atoms vibrate harmonically on a rigid slab, with imaginary modes and those under 50 cm⁻¹ raised to that, which understates the entropy of what is loosely bound.", "°C": [200, 300, 400], "forward": {"rev-vdW-DF2_zero_point_change_to_the_top_eV": -0.12, "rev-vdW-DF2_prefactor_over_the_top_at_300_°C_per_s": "5.3e+12", "log10_rate_constant_per_s": {"rev-vdW-DF2": [9.8, 10.4, 10.8], "r²SCAN+rVV10": [8.8, 9.5, 10.1], "optB88-vdW": [10.4, 10.9, 11.2], "RPBE": [10.4, 10.9, 11.2], "range": [1.6, 1.4, 1.1], "range_without_RPBE": [1.6, 1.4, 1.1]}}, "backward": {"rev-vdW-DF2_zero_point_change_to_the_top_eV": -0.04, "rev-vdW-DF2_prefactor_over_the_top_at_300_°C_per_s": "1.6e+13", "log10_rate_constant_per_s": {"rev-vdW-DF2": [-4.5, -1.4, 0.8], "r²SCAN+rVV10": [-7.0, -3.4, -0.9], "optB88-vdW": [-4.1, -1.1, 1.1], "RPBE": [-3.4, -0.5, 1.6], "range": [3.6, 2.9, 2.5], "range_without_RPBE": [2.9, 2.3, 2.0]}}, "from_the_gas": {"about": "Of an ideal gas that is trapped at every collision, and then either leaves or takes this step, on 15 sites a nm².", "collisions_per_site_and_s_at_10_Pa": [14000.0, 13000.0, 12000.0], "log10_chance_per_collision": {"rev-vdW-DF2": [0.0, 0.0, 0.0], "r²SCAN+rVV10": [0.0, 0.0, 0.0], "optB88-vdW": [0.0, 0.0, 0.0], "RPBE": [-1.0, -1.4, -1.7], "range": [1.0, 1.4, 1.7], "range_without_RPBE": [0.0, 0.0, 0.0]}}}, "in_rev-vdW-DF2": {"apart": {"N2H4*": "N to 1 Rh (×2)", "NH2*": "N to 2 Rh"}, "along_the_path": {"before": {"eV_against_the_top_on_the_structures_mesh": -0.39, "parting_N1–N4_Å": 1.48, "bonded": "N to 1 Rh (×2)"}, "top": {"eV_against_the_top_on_the_structures_mesh": 0.0, "parting_N1–N4_Å": 2.05, "bonded": "N to 1 Rh (×2)"}, "after": {"eV_against_the_top_on_the_structures_mesh": -1.7, "parting_N1–N4_Å": 5.38, "bonded": "N to 2 Rh (×2)"}}, "at_the_top": {"bonds_to_the_slab_Å": {"N1–Rh(s)": [1.97], "N4–Rh(s)": [1.97]}, "own_bonds_Å": {"N1–H2": 1.02, "N1–H3": 1.02, "N4–H5": 1.02, "N4–H6": 1.02}, "bader_charge_e": -0.09, "bader_charges_e": {"N1": -0.8, "H2": 0.38, "H3": 0.38, "N4": -0.8, "H5": 0.38, "H6": 0.38}, "work_function_eV": {"clean": 5.43, "with_it": 4.25}, "d_band_centre_of_the_bonded_atoms_when_clean_eV": -1.77, "largest_move_of_a_slab_atom_Å": 0.14, "wavenumbers_cm-1": "218i 117 141 213 470 473 529 577 691 725 728 774 1427 1445 3320 3324 3444 3445", "structure_Å": "N1 0.00 0.00 2.08; H2 -0.62 -0.60 2.63; H3 0.83 0.27 2.61; N4 -1.04 1.77 2.08; H5 -1.87 1.50 2.62; H6 -0.41 2.37 2.63; Rh(s) 0.15 -0.28 0.14; Rh(s) -1.19 2.03 0.13"}}, "notes": ["No barrier was sought between the gas and its adsorbed state."], "run_times": ["a search for a fragment's poses with the learned potential PET-MAD (70 atoms): 148 s on 16 vCPUs (AMD EPYC).", "a search for a step's saddles with the learned potential PET-MAD (70 atoms): 1,165 s on 16 vCPUs (AMD EPYC).", "rev-vdW-DF2 search for a saddle and its ends in our DFT code, with the learned potential PET-MAD choosing the steps (70 atoms): 340 s on 16 vCPUs (AMD EPYC).", "rev-vdW-DF2 relaxation of a slab in our DFT code (64 atoms): 27 s on 16 vCPUs (AMD EPYC).", "rev-vdW-DF2 single point on a slab in our DFT code, with a search for lower electronic states, 3 runs (64 to 70 atoms): 21 to 303 s each on 16 vCPUs (AMD EPYC).", "r²SCAN+rVV10 single point on a slab in our DFT code, with a search for lower electronic states, 2 runs (64 to 70 atoms): 103 to 163 s each on 16 vCPUs (AMD EPYC).", "optB88-vdW single point on a slab in our DFT code, with a search for lower electronic states, 2 runs (64 to 70 atoms): 43 to 53 s each on 16 vCPUs (AMD EPYC).", "RPBE single point on a slab in our DFT code, with a search for lower electronic states, 2 runs (64 to 70 atoms): 26 to 38 s each on 16 vCPUs (AMD EPYC).", "searches for saddles and their ends with a learned potential, and not DFT (70 atoms): 16 s on one shared H100.", "rev-vdW-DF2 force constants of an adsorbate by finite differences in our DFT code (70 atoms): 393 s on 16 vCPUs (AMD EPYC)."]}